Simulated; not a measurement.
{"formula": "HfS2", "space_group": "R-3m", "property": "band gap under pressure", "method": {"name": "r²SCAN+rVV10, from cells of slightly less and more volume with the shape and atoms relaxed, at 0 K", "program": "dft", "known_error": "In our tests of r²SCAN on nine mostly stiff crystals without moments, the gap's dE/d ln V was on average 1.0 eV from the measured one and its dE/dP 7 meV per GPa, though a soft crystal's error per GPa can be many times that."}, "notes": ["Its molecules, chains or layers are only weakly bound to one another, so the modulus, and any slope per GPa, is rough.", "The slopes leave out spin–orbit coupling, which can change them.", "The remaining notes are on the crystal's structure and ground state.", "The gap in r²SCAN+rVV10 is typically 20 to 30% too narrow, by our tests."], "caution": "Some of these results are doubtful; see the notes after them.", "structure": {"cell": {"a": 3.633, "c": 18.021}, "sites": [["Hf", "3a", 0, 0, 0], ["S", "6c", 0, 0, 0.2536]], "relaxed_in": "r²SCAN+rVV10", "starting_structure": "a calculated one from the Alexandria database"}, "values": {"gap_slope_with_pressure_meV_per_GPa": -187, "gap_slope_with_log_volume_eV": 5.26, "least_direct_gap_slope_with_log_volume_eV": null, "hydrostatic_bulk_modulus_GPa": 28.0}, "measured": ["Measured on HfS2 (P-3m1): bulk modulus 31.9 GPa."], "ground_state": {"method": "r²SCAN+rVV10", "program": "dft", "energy_above_hull_meV_per_atom": 7, "band_gap_eV": 1.26, "band_gap_with_spin_orbit_eV": 1.25, "magnetic_order": "none"}, "notes_on_the_results": {"notes": ["With 2% less and more volume (steps of 0.02 in ln V), and the shape and atoms relaxed, the pressure changes by +0.63 and −0.49 GPa, which is a bulk modulus of 28.0 GPa. Each 1% of volume changes a by 0.11% and c by 0.78%.", "The r²SCAN+rVV10 gap changes by −108 meV when squeezed and by +102 meV when stretched, so dE/d ln V is 5.26 eV and dE/dP is −187.4 meV per GPa.", "The least direct gap changes by −84 meV when squeezed and by +31 meV when stretched. Those make no single slope. The squeezed side alone gives a dE/d ln V of 4.20 eV and the stretched side 1.54, and neither counts as a result.", "The remaining notes are on the crystal's structure and ground state.", "The crystal lies 7 meV per atom above another structure of this formula, in space group P-3m1."]}, "run_times": {"this_property": ["r²SCAN+rVV10 relaxation in a fixed cell, 5 runs (3 atoms, 500 k-points): from 6 s (1 step) to 9 s (2 steps) on 4 vCPUs (AMD EPYC), summing to 36 s.", "r²SCAN+rVV10 single point with band energies, 3 runs (3 atoms, 196 k-points): from 5 s (bands at 36 k-points) to 6 s (bands at 37 k-points) on 4 vCPUs (AMD EPYC), summing to 16 s.", "Together these used 3.5 vCPU-minutes."]}}